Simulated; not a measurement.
{"formula": "Zr(H2PO4)(PO4)·2H2O", "space_group": "P2_1", "property": "band gap under pressure", "method": {"name": "r²SCAN+rVV10, from cells of slightly less and more volume with the shape and atoms relaxed, at 0 K", "program": "dft", "known_error": "In our tests of r²SCAN on nine mostly stiff crystals without moments, the gap's dE/d ln V was on average 1.0 eV from the measured one and its dE/dP 7 meV per GPa, though a soft crystal's error per GPa can be many times that."}, "notes": ["Its molecules, chains or layers are only weakly bound to one another, so the modulus, and any slope per GPa, is rough.", "The remaining notes are on the crystal's structure and ground state.", "The gap in r²SCAN+rVV10 is typically 20 to 30% too narrow, by our tests."], "caution": "The crystal's structure or ground state is in some doubt; see the notes after the results.", "values": {"gap_slope_with_pressure_meV_per_GPa": 63.1, "gap_slope_with_log_volume_eV": -1.54, "least_direct_gap_slope_with_log_volume_eV": -1.63, "hydrostatic_bulk_modulus_GPa": 24.4}, "structure": {"cell": {"a": 5.384, "b": 6.604, "c": 12.225, "beta": 101.04}, "sites": [["Zr", "2a", 0.1814, 0.0026, 0.369], ["H", "2a", -0.0576, 0.8523, 0.9711], ["H", "2a", 0.0051, 0.9206, 0.0948], ["H", "2a", 0.1675, 0.431, 0.2221], ["H", "2a", 0.111, 0.5953, 0.1274], ["H", "2a", 0.3535, 0.9218, 0.0385], ["H", "2a", 0.4847, 0.5933, 0.1855], ["P", "2a", 0.245, 0.5037, 0.4423], ["P", "2a", 0.3814, 0.4095, 0.8087], ["O", "2a", 0.0825, 0.4995, 0.5321], ["O", "2a", 0.1157, 0.4955, 0.775], ["O", "2a", 0.0649, 0.8334, 0.041], ["O", "2a", 0.1859, 0.3187, 0.3652], ["O", "2a", 0.1864, 0.6916, 0.3693], ["O", "2a", 0.2137, 0.4761, 0.1526], ["O", "2a", 0.3553, 0.175, 0.7958], ["O", "2a", 0.4678, 0.466, 0.9345], ["O", "2a", 0.4296, -0.0066, 0.257], ["O", "2a", 0.4752, 0.0027, 0.502]], "relaxed_in": "r²SCAN+rVV10", "starting_structure": "a measured one from the Crystallography Open Database"}, "ground_state": {"method": "r²SCAN+rVV10", "program": "dft", "energy_above_hull_meV_per_atom": 14, "band_gap_eV": 5.31, "magnetic_order": "none"}, "notes_on_the_results": {"notes": ["With 2% less and more volume (steps of 0.02 in ln V), and the shape and atoms relaxed, the pressure changes by +0.53 and −0.44 GPa, which is a bulk modulus of 24.4 GPa. Each 1% of volume changes a by 0.18%, b by 0.13% and c by 0.71%, and the angles too.", "The r²SCAN+rVV10 gap changes by +30 meV when squeezed and by −32 meV when stretched, so dE/d ln V is −1.54 eV and dE/dP is 63.1 meV per GPa.", "The least direct gap changes by +32 meV when squeezed and by −33 meV when stretched, so its dE/d ln V is −1.63 eV and its dE/dP is 66.6 meV per GPa.", "The remaining notes are on the crystal's structure and ground state.", "The crystal's relaxation moved far from the starting structure."]}, "run_times": {"this_property": ["r²SCAN+rVV10 relaxation in a fixed cell, 9 runs (38 atoms, 96 k-points): from 28 s (1 step) to 92 s (8 steps) on 16 vCPUs (AMD EPYC), summing to 8.2 min.", "r²SCAN+rVV10 single point with band energies, 3 runs (38 atoms, 24 k-points, bands at 36 k-points): 16 to 18 s each on 16 vCPUs (AMD EPYC), summing to 51 s.", "Together these used 2.4 vCPU-hours."]}}